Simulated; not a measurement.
{"formula": "CaScPu2O8", "space_group": "Pmmn", "property": "effective masses", "method": {"name": "r²SCAN without spin–orbit coupling or phonons, as the bare bands' conductivity masses, averaged over each edge's carriers at 300 K", "program": "The DFT code and BoltzTraP2 26.3.1"}, "notes": ["A carrier's mass is the harmonic mean over directions.", "The distance to the next band is the least at one k-point, among the states within 0.1 eV of the edge.", "A density-of-states mass is that of one band with both spins which would hold as many carriers.", "The moments are held in their order, which a real crystal may have lost at 300 K. Another order, even of nearly the same energy, can halve or double a heavy mass.", "Values are capped at 50 mₑ. A heavier mass is only rough, and the interpolation's noise can make it far too light.", "In reality an actinide's 5f bands are much changed by spin–orbit coupling and by correlation, which are left out, so the figures for any edge that is made of them are only a rough guide.", "Coordinates of k are in the reciprocal axes of the conventional cell.", "The remaining notes are on the crystal's structure and ground state.", "A partly filled 5f shell has several states in r²SCAN, and a calculation can end in one that is up to 0.1 eV per atom above the lowest, with another gap and another ranking of the magnetic orders. An order of the 5f electrons can distort a crystal far more here than it really does: in our tests it strained a cubic one by 3.5%.", "r²SCAN puts the filled 5f levels of plutonium too high and the empty ones too low, so the real gap may be much wider than r²SCAN's, as it was by 1.5 to 2 eV in our tests of three dioxides.", "With spin–orbit coupling a gap in r²SCAN is usually too narrow, so it needn't be nearer the real one than the gap without.", "r²SCAN can choose the wrong magnetic order, or give one to a crystal that really has none."], "caution": "Some of these results are doubtful; see the notes after them.", "values": {"electron_mass_mₑ": 18, "electron_masses_by_direction_mₑ": {"along a": 14, "along c": 15, "along b": 34}, "electron_density_of_states_mass_mₑ": 15, "effective_density_of_conduction_states_at_300_K_per_cm3": 1.5e+21, "conduction_bottom_at": "near k = (0.47, 0, 0)", "distance_to_the_next_conduction_band_of_its_spin_eV": 0.0, "distance_to_the_conduction_bottom_of_the_other_spin_eV": 0.71, "hole_mass_mₑ": 7.6, "hole_masses_by_direction_mₑ": {"along a": 2.7, "along b": "over 50", "along c": "over 50"}, "hole_density_of_states_mass_mₑ": 13, "effective_density_of_valence_states_at_300_K_per_cm3": 1.2e+21, "valence_top_at": "near k = (0.43, 0, 0.24)", "distance_to_the_next_valence_band_of_its_spin_eV": 0.0, "distance_to_the_valence_top_of_the_other_spin_eV": 0.92}, "structure": {"origin_choice": 2, "cell": {"a": 6.826, "b": 7.02, "c": 6.946}, "sites": [["Ca", "2a", 0.25, 0.25, 0.0045], ["Sc", "2a", 0.25, 0.25, 0.4881], ["Pu", "2b", 0.25, 0.75, 0.2532], ["Pu", "2b", 0.25, 0.75, 0.7467], ["O", "4e", 0.25, 0.5561, 0.5209], ["O", "4e", 0.25, 0.5711, 0.9773], ["O", "4f", 0.0291, 0.25, 0.7367], ["O", "4f", 0.0561, 0.25, 0.2722]], "relaxed_in": "r²SCAN", "starting_structure": "a calculated one from the Alexandria database"}, "ground_state": {"method": "r²SCAN", "program": "dft", "energy_above_hull_meV_per_atom": 75, "magnetic_order": "ferromagnetic", "kind_of_order_is_decided_in_this_method": false}, "notes_on_the_results": {"notes": ["Two bands of one spin meet at the conduction bottom, to within 5 meV.", "The valence band comes within 0.02 eV of its top at a point near k = (0.47, 0, 0) too.", "Holes, whose edge lies at a point near k = (0.43, 0, 0.24): 2.71 mₑ along a, 64 along b and 100 along c, with a harmonic mean of 7.59. Their band comes within 0.02 eV of that edge at a point near k = (0.47, 0, 0), where the gap counts as direct. Their density-of-states mass, that of one band with both spins which would hold as many carriers as all their valleys do, is 13.3 mₑ. At the edge's own wavevector, the next band of its spin lies 0.03 eV lower. Among the states within 0.1 eV of the edge, that vertical distance falls to zero. The other spin's edge lies about 0.92 eV lower.", "The gap of these bands, 0.88 eV, is well under HSE06's, 2.64, so their edges may be other states than the real ones, or have other shapes.", "The remaining notes are on the crystal's structure and ground state.", "The crystal's relaxation began in space group Cmmm with 12 atoms in the primitive cell, and didn't keep that symmetry.", "The ground state's moments on plutonium are the spins alone, without the orbital moments that spin–orbit coupling brings. The real moments on plutonium, and their order, may be quite different, or they may vanish.", "The magnetic order is undecided, since an order that lay near or below parallel spins in rougher runs has no final run on this structure."], "on_the_method": {"known_error": "We have no test on magnets or on bands as narrow as its electrons' and holes', whose masses depend strongly on the functional, and whose real carriers often hop as small polarons."}}, "run_times": {"this_property": ["r²SCAN single point with band energies, 6 runs (24 atoms, 108 k-points, spin-polarised): from 52 s (bands at 2 k-points) to 3.3 min (bands at 320 k-points) on 16 vCPUs (Intel Xeon), summing to 13 min.", "BoltzTraP2, band interpolation and Boltzmann transport (24 atoms, 15 bands, 411 irreducible k-points): 6 s on 4 vCPUs (AMD EPYC).", "Together these used 3.6 vCPU-hours."]}}